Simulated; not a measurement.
{"formula": "MoO3", "space_group": "Pnma", "property": "Seebeck coefficient against doping and temperature", "of": {"carriers": "electrons"}, "method": {"name": "Boltzmann equation at a constant relaxation time, on HSE06's bands with spin–orbit coupling, as our own script fitted them to its levels and r²SCAN's", "program": "The DFT code and BoltzTraP2 26.3.1", "known_error": "In our only tests with gaps over 1 eV in r²SCAN, on three oxides and TiCoSb, whose gaps reach 2.2 eV, it fell short of all 14 measured coefficients, typically by a third. Our checks add no k-points between the lines that a note describes, so a value can occasionally be off by several times what they show, above all where many bands cross near an edge, as in a supercell."}, "notes": ["Each mass is that of one parabolic band with as many electrons and the same conductivity or Seebeck coefficient.", "While one sign of carrier conducts, the coefficient depends on how the relaxation time changes with energy, and not on its length. The second set of values has scattering in proportion to the density of states, which in doped crystals missed measurements by more, nearly always falling short, and sometimes had the wrong sign.", "The highest power factor is sought among the dopings of 10¹⁷ to 10²¹ per cm³ that give the coefficient the carriers' own sign, and leave the Fermi level within 0.5 eV of the gap.", "Doping only moves the Fermi level in the static crystal's bands, which is crude at 10²¹ per cm³. Phonon drag and polarons are left out, and whether the crystal can be so doped or so heated isn't calculated.", "The remaining notes are on the crystal's structure and ground state.", "A real form can lie above another if it is made at high pressure or temperature. DFT can also misrank two forms, as r²SCAN puts rutile above anatase, and hcp Co above bcc.", "The gap in r²SCAN+rVV10 is typically 20 to 30% too narrow, by our tests."], "caution": "Some of these results are doubtful; see the notes after them.", "structure": {"cell": {"a": 13.766, "b": 3.677, "c": 3.907}, "sites": [["Mo", "4c", 0.105, 0.25, 0.0779], ["O", "4c", 0.0889, 0.25, 0.5205], ["O", "4c", 0.2256, 0.25, 0.0345], ["O", "4c", 0.4338, 0.25, 0.4999]], "relaxed_in": "r²SCAN+rVV10", "starting_structure": "a measured one from the Crystallography Open Database"}, "values": {"net_doping_per_cm3": [1e+18, 1e+19, 1e+20, 1e+21], "seebeck_coefficient_microvolt_per_K": {"300 K": [-600, -402, -212, -60], "600 K": [-684, -486, -290, -109], "900 K": [-730, -532, -335, -148]}, "seebeck_coefficient_with_scattering_by_density_of_states_microvolt_per_K": {"300 K": [-555, -358, -168, -50], "600 K": [-643, -445, -251, -82], "900 K": [-690, -491, -295, -111]}, "seebeck_coefficient_by_axis_microvolt_per_K": {"a": {"300 K": [null, null, null, null], "600 K": [null, null, null, null], "900 K": [null, null, null, null]}, "b": {"300 K": [-599, -402, -210, -57], "600 K": [-678, -480, -284, -99], "900 K": [-718, -520, -322, -131]}, "c": {"300 K": [-601, -403, -213, -62], "600 K": [-688, -490, -294, -115], "900 K": [-737, -539, -342, -156]}}, "conductivity_over_relaxation_time_1e18_per_ohm_m_s": {"300 K": [0.027, 0.27, 2.7, 25], "600 K": [0.026, 0.26, 2.6, 24], "900 K": [0.024, 0.24, 2.4, 23]}, "conductivity_over_relaxation_time_by_axis_1e18_per_ohm_m_s": {"a": {"300 K": [null, null, null, null], "600 K": [null, null, null, null], "900 K": [null, null, null, null]}, "b": {"300 K": [0.03, 0.3, 3.0, 27], "600 K": [0.028, 0.28, 2.8, 25], "900 K": [0.025, 0.25, 2.5, 22]}, "c": {"300 K": [0.05, 0.5, 5.0, 49], "600 K": [0.049, 0.49, 4.9, 47], "900 K": [0.048, 0.48, 4.8, 46]}}, "fermi_level_above_the_conduction_band_bottom_eV": {"300 K": [-0.12, -0.05, 0.01, 0.15], "600 K": [-0.29, -0.17, -0.04, 0.14], "900 K": [-0.48, -0.3, -0.11, 0.12]}, "conductivity_mass_in_electron_masses": {"300 K": [1.1, 1.1, 1.1, 1.1], "600 K": [1.1, 1.1, 1.1, 1.2], "900 K": [1.2, 1.2, 1.2, 1.2]}, "seebeck_mass_in_electron_masses": {"300 K": [2.3, 2.3, 2.3, 2.1], "600 K": [2.2, 2.2, 2.2, 2.0], "900 K": [2.1, 2.1, 2.1, 2.0]}, "highest_power_factor_over_relaxation_time_1e10_W_per_m_K2_s": {"300 K": 14, "600 K": 32, "900 K": 50}, "doping_at_that_power_factor_per_cm3": {"300 K": 3e+20, "600 K": 5e+20, "900 K": 9e+20}, "seebeck_coefficient_at_that_power_factor_microvolt_per_K": {"300 K": -130, "600 K": -157, "900 K": -159}, "gap_of_these_bands_eV": 3.28}, "ground_state": {"method": "r²SCAN+rVV10", "program": "dft", "energy_above_hull_meV_per_atom": 24, "magnetic_order": "none"}, "notes_on_the_results": {"notes": ["The bands are r²SCAN's, corrected by a fit to HSE06's own levels at 38 k-points. Near the edges the fit misses a point that is left out of it by about 4 meV, on average.", "The bands have a gap of 3.28 eV, against a gap of 2.32 eV in r²SCAN with spin–orbit coupling.", "The sums count the calculated bands' states within 1.2 eV of the band edges, with BoltzTraP2's limit on the Fermi function's argument (fd._FD_XMAX) set to 60. For the second set, our script finds the mean squared velocity at each energy in bins of 0.005 meV, on up to eight randomly shifted k-meshes.", "BoltzTraP2 interpolated the bands from 604 k-points that symmetry leaves distinct, and misses further points near the edges by about 1 meV. The crystal's lattice planes lie up to 13.8 Å apart, so each k-point near a band edge was put on a line of 16 across the zone, at right angles to those planes. As a check, the sums were repeated with lines of half as many, and with a Fourier series that is smoother from one line to the next, each time with other random shifts. That changes the given tables of Seebeck coefficients and conductivities by 5% or less, with a coefficient's size taken as at least 86 μV/K and at most 500. Any that it changes by over 5%, or doesn't give, is null, as is an axis's coefficient wherever its conductivity is. So is any mass or power factor that rests on one, or itself changes by over 10%, or whose best doping isn't settled. The values along an axis are null wherever it conducts under 2% as well as the best, since the fit's errors of a few meV can exceed the bands' own dispersion along it.", "The values without an axis are for grains of all orientations side by side. It can conduct under 5% as well along a as it does at best, so the coefficient there is of little use.", "The remaining notes are on the crystal's structure and ground state.", "The crystal lies 24 meV per atom above another structure of this formula, in space group P2_1/c."]}, "run_times": {"this_property": ["r²SCAN single point, 2 runs (16 atoms): 5 s (50 k-points) and 10 s (196 k-points) on 4 vCPUs (AMD EPYC).", "r²SCAN single point with band energies (16 atoms, 50 k-points, bands at 67 k-points): 10 s on 16 vCPUs (Intel Xeon).", "r²SCAN single point with band energies (16 atoms, 50 k-points, bands at 8 k-points): 6 s on 4 vCPUs (AMD EPYC).", "r²SCAN+SOC single point with band energies, 9 runs (16 atoms, 50 k-points): from 33 s (bands at 47 k-points) to 3.5 min (bands at 89 k-points) on 16 vCPUs, summing to 18 min.", "Gaussian-process model of a hybrid's correction to the bands, 3 runs: 1 to 2 s each on 4 vCPUs (AMD EPYC), summing to 4 s.", "HSE06+SOC single point with band energies, 2 runs (16 atoms, 18 k-points, light settings): 5.0 min (bands at 12 k-points) and 7.2 min (bands at 18 k-points) on 16 vCPUs (AMD EPYC).", "BoltzTraP2, band interpolation and Boltzmann transport, 3 runs (16 atoms, 14 bands): from 19 s (331 irreducible k-points) to 33 s (604 irreducible k-points) on 4 vCPUs (AMD EPYC), summing to 84 s.", "Together these used 8.3 vCPU-hours."]}}